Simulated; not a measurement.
{"formula": "Au", "space_group": "P6_3/mmc", "property": "Mössbauer parameters", "of": {"nucleus": "197Au"}, "method": {"name": "r²SCAN", "program": "dft", "known_error": "Those of linear gold(I) were 11 to 38% too small, and those of square-planar gold(III) up to 1.9 mm/s off, most of all where the measured one is near zero."}, "notes": ["Spin–orbit coupling is left out, which can move the gradients at and beside Au. In our tests it moved some heavy elements' by next to nothing, and Bi's in Bi₂Se₃ by over half."], "caution": "Some of these results are doubtful; see the notes after them.", "values": {"sites": {"Au1": {"isomer_shift_mm_per_s": null, "quadrupole_splitting_mm_per_s": 0.11}, "Au2": {"isomer_shift_mm_per_s": null, "quadrupole_splitting_mm_per_s": 0.16}}}, "structure": {"cell": {"a": 2.894, "c": 9.681}, "sites": [["Au", "2a", 0, 0, 0], ["Au", "2c", "1/3", "2/3", 0.25]], "relaxed_in": "r²SCAN", "starting_structure": "a calculated one from the Open Quantum Materials Database"}, "ground_state": {"method": "r²SCAN", "program": "dft", "energy_above_hull_meV_per_atom": 0, "magnetic_order": "none"}, "notes_on_the_results": {"notes": ["The parameters are for atoms at rest. Velocities are for the γ ray of 77.3 keV. The splitting has the sign of eQVzz, for the ground level's tabulated quadrupole moment Q of +547 mb (Stone, IAEA, INDC(NDS)-0833, 2021). A site's number counts its element's sites in the structure's order.", "At Au1 the isomer shift comes out as −0.88 mm/s.", "At Au1, a coarser mesh of k-points changes the quadrupole splitting by 0.04 mm/s.", "So its gradient, in 10²¹ V/m², isn't given as a value: Vzz = +1.03 along c and η = 0.", "At Au2 the isomer shift comes out as −0.90 mm/s.", "At Au2, a coarser mesh of k-points changes the quadrupole splitting by 0.06 mm/s.", "So its gradient, in 10²¹ V/m², isn't given as a value: Vzz = +1.52 along c and η = 0.", "By Löwdin's projections in the DFT code, Au1's d orbitals hold 9.78 electrons, and dxy + dx²−y² − (dxz + dyz)/2 − dz² is −0.01, with z along the axis of Vzz; Au2's d orbitals hold 9.78 electrons, and dxy + dx²−y² − (dxz + dyz)/2 − dz² is −0.01, with z along the axis of Vzz. These counts move charge from anions to cations, so they compare only between sites with like neighbours, and to about 0.03 electron. A positive imbalance makes Vzz more positive, but uneven p orbitals, which aren't counted, often outweigh it.", "The isomer shift is against a source in Pt, from the density at the nucleus by a straight line that is fitted to the measured shifts of 12 sites. It misses those by nearly a fifth of their range, so the shift isn't given as a value."]}, "run_times": {"this_property": ["r²SCAN single point with electric field gradients (4 atoms, 18,252 k-points): 43 s on 4 vCPUs (Intel Xeon).", "r²SCAN single point with electric field gradients on a coarser k-mesh as a check (4 atoms, 7,056 k-points): 38 s on 4 vCPUs (Intel Xeon).", "r²SCAN single point (4 atoms, 3,703 k-points): 10 s on 4 vCPUs (AMD EPYC).", "Together these used 6.1 vCPU-minutes."]}}